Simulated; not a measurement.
{"formula": "SrMn3O6", "space_group": "Cc", "property": "Bader charges", "method": {"name": "r²SCAN+U (U = 1.7 eV on Mn), with Bader's analysis of the density", "program": "our DFT code", "known_error": "In our tests on over 100 crystals, our DFT code's and VASP's mean charges of an element differed by 0.01 e in the median, and by about 0.3 e at most, in perchlorates, where our DFT code's match a calculation with all the electrons."}, "notes": ["Sites are numbered by element in the order of the structure's list, and are given only where an element's atoms differ by 0.05 e or more.", "A Bader charge is not an oxidation state: in a salt it's usually smaller, and in an alloy it also counts how the atoms share the space.", "Our own script averages the atoms' charges, and gives any maximum of the density on a bond between two like atoms of a non-metal or metalloid to those atoms.", "The remaining notes are on the crystal's structure and ground state.", "In our tests on oxides, the gap in r²SCAN with a U missed measured ones by 0.5 eV on average, and was about as often too wide as too narrow.", "r²SCAN+U can choose the wrong magnetic order, or give one to a crystal that really has none.", "With a U, an order of the d orbitals can distort a crystal far more than it really does."], "structure": {"cell": {"a": 7.335, "b": 13.495, "c": 4.934, "beta": 92.43}, "sites": [["Sr", "4a", 0, 0.2165, 0], ["Mn", "4a", 0.0076, 0.4098, 0.5474], ["Mn", "4a", 0.1869, 0.0574, 0.4195], ["Mn", "4a", 0.3255, 0.437, 0.9597], ["O", "4a", 0.0196, 0.1535, 0.5234], ["O", "4a", 0.0278, 0.0345, 0.1028], ["O", "4a", 0.189, 0.343, 0.7619], ["O", "4a", 0.1885, 0.4543, 0.3089], ["O", "4a", 0.3194, 0.1531, 0.2428], ["O", "4a", 0.3318, 0.0445, 0.7536]], "relaxed_in": "r²SCAN+U (U = 1.7 eV on Mn)", "starting_structure": "a calculated one from the Alexandria database"}, "values": {"mean_charges_e": {"Sr": 1.67, "Mn": 1.85, "O": -1.2}, "charges_of_unlike_sites_e": {"Mn1": 1.77, "Mn2": 1.98, "Mn3": 1.8, "O1": -1.17, "O2": -1.19, "O3": -1.21, "O4": -1.25, "O5": -1.2, "O6": -1.2}, "mean_basin_volumes_Å3": {"Sr": 17.8, "Mn": 8.2, "O": 13.3}}, "ground_state": {"method": "r²SCAN+U", "program": "our DFT code", "energy_above_hull_meV_per_atom": 77, "magnetic_order": "ferromagnetic", "kind_of_order_is_decided_in_this_method": false}, "notes_on_the_results": {"notes": ["The remaining notes are on the crystal's structure and ground state.", "The crystal's relaxation began in space group Cmc2_1 with 20 atoms in the primitive cell, and didn't keep that symmetry.", "The gap depends on the magnetic order: on the k-points of the final runs in r²SCAN+U, an order with opposed spins at +4.4 meV per Mn has a gap about 0.4 eV wider than the given order's."]}, "run_times": {"this_property": ["Our DFT code, r²SCAN+U single point with Bader charges (20 atoms, 160 k-points, spin-polarised): 1.9 min on 16 vCPUs (AMD EPYC)."]}}